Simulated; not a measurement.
{"formula": "Eu6UO12", "space_group": "R-3", "property": "band gap", "method": {"name": "HSE06, without phonons or spin–orbit coupling", "program": "dft", "known_error": "We have no test on trivalent europium, whose empty 4f level may set the gap, and in our tests on three chalcogenides of divalent europium, whose gaps start from 4f levels, HSE06 was 1 to 1.5 eV narrower than the measured gap."}, "notes": ["The least direct gap is taken within one spin.", "HSE06's band edges were sought on its k-mesh, at points where the ground state's bands lie at or near their edges, and where its own levels pointed to a narrower gap. So a place that symmetry doesn't fix is usually taken from those bands, and is only rough.", "Spin–orbit coupling, which is left out, splits a partly filled f shell, and may change this gap markedly.", "Coordinates of k are in the reciprocal axes of the conventional cell.", "The remaining notes are on the crystal's structure and ground state.", "r²SCAN puts Eu's filled 4f levels too high, which narrows the gap of a compound of divalent Eu or closes it, and its volume can be 5% too small. It also binds trivalent Eu too weakly, by about 0.6 eV for each Eu atom beyond its usual error, in our test against measurement.", "r²SCAN can choose the wrong magnetic order, or give one to a crystal that really has none."], "caution": "The crystal's structure or ground state is in some doubt; see the notes after the results.", "structure": {"cell": {"a": 10.09, "c": 9.611}, "sites": [["Eu", "18f", 0.043, 0.2539, 0.6472], ["U", "3a", 0, 0, 0], ["O", "18f", 0.0317, 0.2235, 0.3998], ["O", "18f", 0.0412, 0.1955, 0.8907]], "relaxed_in": "r²SCAN", "starting_structure": "a guess, made by putting other elements into another crystal's structure, and relaxing or resizing it with learned potentials"}, "values": {"band_gap_eV": 3.2, "gap_type": "indirect", "valence_top_at": "near k = (0.12, 0.4, 0.16)", "conduction_bottom_at": "zone-boundary point k = (0, 1, 0.5)", "least_direct_gap_eV": 3.27, "least_direct_gap_at": "near k = (0.2, 0.53, 0.27)", "band_gap_with_spin_orbit_eV": null}, "ground_state": {"method": "r²SCAN", "program": "dft", "energy_above_hull_meV_per_atom": 0, "band_gap_eV": 0.3, "band_gap_with_spin_orbit_eV": 0.3, "magnetic_order": "ferromagnetic"}, "notes_on_the_results": {"notes": ["Both edges belong to the majority spin.", "HSE06 with spin–orbit coupling isn't set up here for magnets. The change that the coupling makes in r²SCAN would leave a gap of 3.20 eV, but what it does to this partly filled shell there needn't hold in HSE06.", "The remaining notes are on the crystal's structure and ground state.", "Its Eu has a moment of about 6 μB, which marks it as trivalent, or nearly so. The real trivalent ion has no moment in its ground state, since its orbital moment, which is left out here, cancels its spin. r²SCAN also puts its one empty majority-spin 4f level at or just above the Fermi level, which closes any real gap or makes it far too narrow."]}, "run_times": {"this_property": ["HSE06 single point with band energies (19 atoms, 28 k-points, bands at 4 k-points, spin-polarised): 9.2 min on 16 vCPUs (Intel Xeon)."]}}